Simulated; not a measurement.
{"formula": "Y3ZrRh4", "space_group": "P4/mmm", "property": "electron–phonon coupling and superconductivity", "method": {"name": "Harmonic phonons and their coupling to the electrons by linear response in r²SCAN, without spin–orbit coupling, and then the isotropic Eliashberg equations, with an assumed μ* of 0.13, the conventional value (arXiv:cond-mat/9604124), which we take at the phonons' root mean square energy", "program": "dft", "known_error": "In our tests on 39 superconductors it gave 0.3 to 5.5 times the measured transition temperature, and typically 1.3 times, on 20 its λ was typically 1.5 times the value inferred from experiment, and a few metals that hardly superconduct, or don't, got transitions of up to 12 K."}, "notes": ["The mesh of phonons stands for a supercell 13 Å wide. The electrons' smearing of 0.4 eV, with which the phonons were calculated, can hide a weak charge-density wave. For the sums over the Fermi surface, the phonons and their coupling were interpolated onto a much denser mesh.", "A transition temperature of zero means that none was found down to 0.1 K."], "caution": "Some of these results are doubtful; see the notes after them.", "values": {"electron_phonon_coupling_lambda": 0.22, "lambda_by_the_element_that_moves": {"Y": 0.06, "Zr": 0.03, "Rh": 0.13}, "three_lowest_branches_share_of_lambda_percent": 37, "most_strongly_coupled_share_of_the_zone_that_gives_half_of_lambda_percent": 39, "superconducting_temperature_K": 0.0, "superconducting_temperature_at_other_mu_star_K": {"0.10": 0, "0.16": 0}, "superconducting_temperature_anisotropic_K": 0.0, "sommerfeld_coefficient_with_phonon_enhancement_mJ_per_K2_per_mol_of_formula_units": 11, "states_of_both_spins_at_fermi_level_per_eV_per_atom": 0.48, "plasma_energy_eV": 4.1, "root_mean_square_fermi_speed_1e6_m_per_s": 0.51, "coupling_weighted_logarithmic_mean_phonon_energy_meV": 11, "coupling_weighted_root_mean_square_phonon_energy_meV": 14, "lambda_times_mean_square_phonon_energy_meV2": 43, "phonon_energy_below_which_half_of_lambda_lies_meV": 11, "highest_phonon_energy_meV": 28}, "structure": {"cell": {"a": 3.353, "c": 13.815}, "sites": [["Y", "1a", 0, 0, 0], ["Y", "2g", 0, 0, 0.2524], ["Zr", "1b", 0, 0, 0.5], ["Rh", "2h", 0.5, 0.5, 0.1281], ["Rh", "2h", 0.5, 0.5, 0.3904]], "relaxed_in": "r²SCAN", "starting_structure": "a calculated one from the Alexandria database"}, "ground_state": {"method": "r²SCAN", "program": "dft", "energy_above_hull_meV_per_atom": 8, "magnetic_order": "none"}, "notes_on_the_results": {"notes": ["The density of states is averaged over much less than 0.1 eV, and a mean over that range differs from it.", "With an eighth of the points on the mesh for the Fermi surface, λ comes out 14% higher. That is usually mostly the coarser mesh's own error, and no error bar. The full mesh's density of states is within 3% of the converged one. The phonons' own mesh wasn't refined. At q = (0, 0, 0.5), q = (0.5, 0, 0.5) and q = (0.5, 0.5, 0.5) in the reciprocal axes of the cell that is given, where a distortion would double the primitive cell, the phonons are merely interpolated, so an instability there could be missed."]}, "run_times": {"this_property": ["r²SCAN single point, 2 runs (8 atoms): 10 s (64 k-points) and 29 s (576 k-points) on 4 vCPUs (Intel Xeon).", "r²SCAN relaxation (8 atoms, 256 k-points, 3 steps): 24 s on 4 vCPUs (Intel Xeon).", "r²SCAN DFPT electron–phonon coupling with its ground state, Boltzmann resistivity and Eliashberg equations (8 atoms, 128 k-points, 16-point q-mesh, 3,456-point fine k- and q-mesh): 9.8 min on 60 vCPUs (Intel Xeon).", "Together these used 9.9 vCPU-hours."]}}